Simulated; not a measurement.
{"formula": "SrCN2", "space_group": "Pnma", "property": "point defect", "of": {"defect": "Mn on Sr's site"}, "method": {"name": "r²SCAN supercell at one k-point, searched from several starting structures in PBEsol, corrected for its size, and set against HSE06's band edges", "program": "VASP 6.6.1, with our DFT code for the band edges and the permittivity, and pydefect 0.10.1 for the correction", "known_error": "Twenty-nine levels of Ti to Cu, nearly all in tetrahedral semiconductors, were 0.2 eV from measured ones on average, but both in gaps of over 3.5 eV were 0.8 too high; formation energies were 0.5 eV off for Schottky and Frenkel pairs, nearly all in halides, and a like calculation of neutral oxygen vacancies was 0.8 eV off."}, "notes": ["Charges from +3 to −3 were calculated, in a supercell of 64 atoms whose images lie 9.6 Å apart. There, at one mean-value k-point, away from Γ, VASP relaxed 44 defect structures with PBEsol, and then, with r²SCAN, the best at each charge that the defect held. A relaxation stops, often at its first step in the second functional, once it is predicted to gain under 4 meV more in the first or 8 meV in the second, and that gain is counted. One that runs out of steps may have up to 50 meV left. The size correction (after Kumagai and Oba) uses a static permittivity of 6.3 to 8.7 by axis.", "The remaining notes are on the crystal's structure and ground state.", "The gap in r²SCAN is typically 20 to 30% too narrow, by our tests."], "caution": "Some of these results are doubtful; see the notes after them.", "values": {"host_band_gap_eV": 4.84, "stable_charges": [2, 1, 0, -2], "further_charges_may_be_stable": true, "transition_levels": [{"charges": "+2/+1", "above_valence_band_eV": 0.53, "below_conduction_band_eV": 4.3}, {"charges": "+1/0", "above_valence_band_eV": 1.31, "below_conduction_band_eV": 3.52}, {"charges": "0/-2", "above_valence_band_eV": 4.79, "below_conduction_band_eV": 0.04}], "formation_energy_with_fermi_level_at_valence_band_top_eV": {"+2": -0.06, "+1": 0.47, "0": 1.78, "-1": 6.59, "-2": 11.37, "-3": 16.48}, "formation_energy_with_fermi_level_in_mid_gap_eV": 1.78, "growth_for_these_energies": {"favours_the_defect": "most", "chemical_potentials_from_elements_at_0_K_eV": {"Mn": -0.29, "Sr": -1.87}, "in_equilibrium_with": ["elemental C", "N₂ gas at 1000 K and 1 bar", "solid Mn₃N₂ from the Materials Project"]}, "unpaired_electrons": {"+2": 3, "+1": 4, "0": 5, "-2": 3}, "capture_of_a_carrier": {"charge_before": 1, "captures": "electron", "zero_phonon_line_eV": 3.53, "relaxation_energy_eV": 1.26, "mean_phonon_energy_meV": 74, "huang_rhys_factor": 17.0, "classical_barrier_to_nonradiative_capture_eV": 1.02, "emission_peak_if_radiative_eV": 2.26, "emission_width_at_300_K_eV": 0.76}}, "structure": {"cell": {"a": 12.448, "b": 3.966, "c": 5.401}, "sites": [["Sr", "4c", 0.1308, 0.25, 0.1131], ["C", "4c", 0.377, 0.25, 0.1143], ["N", "4c", 0.3274, 0.25, 0.9168], ["N", "4c", 0.4234, 0.25, 0.3151]], "relaxed_in": "r²SCAN", "starting_structure": "a calculated one from the Materials Project"}, "ground_state": {"method": "r²SCAN", "program": "our DFT code", "energy_above_hull_meV_per_atom": 0, "magnetic_order": "none"}, "notes_on_the_results": {"notes": ["Aligned by the mean electrostatic potential, HSE06's valence-band top lies 0.51 eV below r²SCAN's, and its conduction-band bottom 0.30 eV above r²SCAN's, whose gap is 4.02 eV with the supercell's settings. Unless it is said below, a deep level stays put while those edges move, so its depth changes by that edge's shift.", "The level (0/−2) takes more than one electron at once, but there the charge −1 lies 0.01 eV higher, so near that a negative U isn't shown.", "At a charge of +2, with three unpaired electrons and 90% of the atoms' spin on one Mn, it has 6 N at 2.03 to 2.08 Å and 1 C at 2.81 Å, where Sr had 6 N at 2.61 to 2.67 Å and 1 C at 3.06 Å, and 4 N atoms have moved 0.5 to 0.7 Å towards the defect's site. At a charge of +1, with four unpaired electrons and 93% of the atoms' spin on one Mn, it has 5 N at 2.06 to 2.28 Å and 1 C at 2.86 Å, where Sr had 6 N at 2.61 to 2.67 Å and 1 C at 3.06 Å (of which 1 N is now 3.02 Å away), and lies 0.3 Å off the site. At a charge of 0, with five unpaired electrons and 97% of the atoms' spin on one Mn, it has 6 N at 2.30 to 2.57 Å and 1 C at 2.99 Å, where Sr had 6 N at 2.61 to 2.67 Å and 1 C at 3.06 Å. At a charge of −2, with three unpaired electrons and 88% of the atoms' spin on one Mn, it has 3 N at 2.04 to 2.22 Å and 3 C at 2.08 to 3.20 Å, where Sr had 6 N at 2.61 to 2.67 Å and 1 C at 3.06 Å (of which 3 N are now 3.75 to 4.03 Å away), and lies 1.5 Å off the site.", "At a charge of +1 the defect can capture an electron from the conduction-band bottom, which frees 3.53 eV. The atoms then move, by 4.1 amu^½ Å in mass-weighted distance, and give 1.26 eV to phonons, so the emission peaks at 2.26 eV. Of that relaxation, 0.34 eV is the correction for the cell's size, mostly for the ions' polarisation beyond it. The motion and its forces are only those within the cell. By the forces that set off that motion, the phonons' mean energy is 74 meV, and so the Huang–Rhys factor is 17. That makes the band 0.72 eV wide at half its height in the cold, and 0.76 eV at 300 K. The two states' parabolas cross 1.0 eV up, which is the classical barrier to capture without light. Any error in HSE06's gap passes into these energies. Stiff modes rule the phonons' mean energy, so the Huang–Rhys factor is a lower bound. This isn't the light of a transition within Mn's own d or f shells, which wasn't calculated. The electron is taken from its band's edge, though by this method it first traps itself in this crystal, by 0.48 eV, which would lower the zero-phonon line by as much. In our tests in GaN, this method's emission peaks were 0.15 to 0.9 eV too low.", "Where Mn has a partly filled d or f shell, its levels are less sure, since r²SCAN misplaces such a shell. That near the conduction-band bottom, and at so high a charge, (0/−2) may not lie in the gap at all, given the error of the correction for the cell's size.", "With the Fermi level at the valence-band top, the formation energy is 2.76 eV at a charge of +3. By these runs that charge is never stable, and in a larger cell the defect may not keep it.", "N₂ is taken as no richer than at 1000 K and 1 bar, and all else is at 0 K. Elemental Mn is taken as antiferromagnetic, body-centred cubic δ-Mn. That came out below α-Mn, the real form at room temperature, in the collinear magnetic orders that we calculated. With the Fermi level less than 0.03 eV above the valence-band top its energy is below zero, so it would form until it had pushed the Fermi level back.", "At a charge of −3, where it isn't stable, the last carriers may be the band's own, which only so small a cell holds near the defect. The size correction reaches 2.3 eV, so the energy at a charge of −3 is less sure. The level (0/−2) lies inside r²SCAN's own conduction band, and would leave the gap if it moved with that edge to HSE06's. By this method, the last hole at a charge of +2 is bound hardly more deeply, if at all, than one that traps itself in the perfect crystal, which gains 0.43 eV with its self-interaction avoided. So it may belong or pass to the host, and that charge may not be stable. By this method, the last electron at a charge of −2 is bound hardly more deeply, if at all, than one that traps itself in the perfect crystal, which gains 0.48 eV with its self-interaction avoided. So it may belong or pass to the host, and that charge may not be stable. Only the nearest neighbours are listed, so longer bonds may be left out. HSE06 often makes so wide a gap too narrow, by a few tenths of an eV or, in the widest, by over 2 eV, so levels may lie further from one edge or both than is given, and one just inside the true gap may be missed. The edges' error also passes into the formation energies of charged states, and of those with a shallow or localised carrier."]}, "run_times": {"this_property": ["Our DFT code, r²SCAN single point (16 atoms, 40 k-points): 4 s on 4 vCPUs (Intel Xeon 6975P-C).", "Our DFT code, HSE06 single point with band energies (16 atoms, 30 k-points, bands at 4 k-points): 36 s on 16 vCPUs (AMD EPYC).", "Our DFT code, r²SCAN single point with band energies (16 atoms, 72 k-points, bands at 4 k-points): 8 s on 4 vCPUs (AMD EPYC 9R45).", "Our DFT code, r²SCAN DFPT Γ-point phonons, permittivity and Born charges with their ground state (16 atoms, 40 k-points, further k-points of its own for the field's response): 26 s on 16 vCPUs (AMD EPYC).", "pydefect, finite-size charge corrections, 49 runs: 2 to 4 s each on 4 vCPUs, summing to 1.9 min.", "Its runs, timed or not, include those on the perfect crystal, and any on an element, but not those behind its hull of competing phases."]}}